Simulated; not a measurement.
{"material": "amorphous SiO₂/largely crystalline HfO₂ with an oxide layer of 75% Ac and 25% Pm", "family": "dipole layers between amorphous silica and largely crystalline hafnia", "design": {"dopant": "Ac", "codopant": "Pm", "share": 25}, "added_cations_1e14_per_cm2": {"Ac": 5.44, "Pm": 1.81}, "method": "Learned potentials made this structure. NEP89 quenched the two films, and PET-MAD relaxed them, and then, with every mass set to 25 u, melted the middle of the stack at 5000 K, held it at 3200 K for 4.5 ps, cooled it to 1400 K in 9 ps and then to 100 K, and relaxed it. r²SCAN in our DFT code at 500 eV (PAW, Γ point, dipole correction) then relaxed it for up to 12 steps, towards 0.12 eV/Å. Atoms tagged 0 stayed where the potentials put them, and those tagged 2 moved as one body. The undoped stacks' and crystalline oxides' values were calculated beforehand in our DFT code, with the same PAW files. A threshold shift is the vacuum step of a blank, which is the same stack with a layer of HfO₂, less this stack's. The learned potential is poor for open 4f shells, so it melted La in place of Pm, and only the DFT relaxation tells the two apart. There Pm is trivalent, with its 4f electrons held in the core, so their levels are left out of the gap.", "check_against_measurements": "This method missed its check: for six elements, differences between mean shifts were 0.32 V off, where 0.25 was allowed and predicting no change gives 0.44. That supports a large change's direction, and not its size. The other quantities are unchecked. No measured shift was compared for Ac. No measured shift was compared for Pm.", "limits": "There is no silicon channel, gate metal or fixed charge, and the layer was put at the interface by hand. The potentials have no explicit long-range electrostatics. PET-MAD's energies favour large dipoles more than r²SCAN's do, so it probably exaggerates differences between layers. The slab's free faces can set its gap. The melt's height is fixed by an assumed volume for each oxide, which the added thickness mostly repeats.", "note": "This is one small glass. Its step scatters from glass to glass by 0.6 to 1.2 V, depending on the layer, so only the mean of many is a prediction. A state's shares are as our DFT code divides it among the atoms, and another division would give other shares.", "caution": "Some of these results are doubtful; see the notes after them.", "zero_of_the_shifts": "The blank only adds HfO₂ to HfO₂, which should shift nothing, yet its vacuum step lies 0.26 ± 0.05 V from that of the stack with no layer, for an unknown cause. So the zero of these shifts is unsure by about that much, and those from the blank were mostly more negative than the measured ones.", "threshold_shift_of_all_cells_V": {"mean": -0.536, "standard_error": 0.059, "cells": 127, "mean_from_the_stack_with_no_layer": -0.267}, "r2SCAN": {"vacuum_step_hafnia_less_silica_eV": -0.584, "slab_gap_eV": 3.828, "highest_filled_state_shares": {"O": 0.94, "Si": 0.0, "Hf": 0.04, "Ac": 0.02, "Pm": 0.01}, "lowest_empty_state_shares": {"O": 0.47, "Si": 0.0, "Hf": 0.52, "Ac": 0.0, "Pm": 0.0}, "threshold_shift_V": -0.646, "largest_force_left_eV_per_angstrom": 0.078, "dopants": {"Ac": {"effective_coordination_number": 6.1, "oxygen_bond_angstrom": 2.556, "share_of_its_oxygens_on_Si": 0.24, "share_of_its_oxygens_on_Hf": 0.82}, "Pm": {"effective_coordination_number": 4.51, "oxygen_bond_angstrom": 2.319, "share_of_its_oxygens_on_Si": 0.1, "share_of_its_oxygens_on_Hf": 0.8}}, "Si_O_Si_bridges": 44, "oxygens_on_one_Si": 8, "O_O_bonds": 0}, "structure_from_the_learned_potentials": {"cell_angstrom": [10.5, 10.5, 30.0], "elements": "O Si O O Si Si O O O O O Si O Si O Si O O Si O O O O Si Si O Si O Si O Si O O O Si Si O O Si O O O Si O Si O Si Si Si O O O Si Si O O O Si O O O O O O O Si O O O O O O O O O Hf Hf O O O O O O O O Hf O O O O O O O Hf O O O O O O Hf Hf O O O O Hf O Hf Hf O O O Hf Hf O O O O Hf O O O Hf O Hf O O O Hf Hf Hf O Hf O Hf O Hf Hf Hf Hf O O Hf Ac Ac Ac O O Ac O O Pm Pm O Ac O O O O O Ac O O", "tags": "10000011001001100010110110111100101010111001000100110000111000100000101021221112222212211222121221111221111112211112122111212222222222111122111111111111111111111111", "positions_angstrom": [[8.579, 9.304, 9.698], [5.124, 1.172, 6.323], [5.323, 3.706, 8.66], [8.865, 1.651, 6.025], [7.66, 2.62, 6.544], [10.136, 1.412, 6.996], [10.451, 6.014, 15.629], [3.616, 0.512, 10.572], [8.237, 4.099, 6.292], [4.528, 6.225, 8.666], [10.362, 8.913, 12.315], [8.641, 9.618, 8.152], [7.549, 8.554, 5.301], [3.339, 0.979, 12.131], [2.85, 2.608, 12.085], [0.167, 6.698, 8.687], [8.772, 8.165, 7.45], [3.753, 8.69, 9.128], [2.852, 9.977, 9.538], [9.89, 0.076, 7.874], [9.578, 4.216, 10.401], [4.615, 1.021, 13.101], [0.75, 8.021, 7.89], [9.228, 7.817, 12.655], [1.488, 9.095, 12.045], [2.434, 0.303, 8.186], [7.369, 8.83, 10.635], [7.957, 7.729, 11.631], [2.135, 3.51, 10.931], [3.22, 4.217, 9.983], [5.025, 7.752, 8.711], [9.002, 6.321, 5.482], [6.371, 1.929, 10.408], [10.246, 2.674, 8.024], [2.837, 8.607, 19.054], [6.013, 2.256, 8.857], [2.95, 9.468, 20.408], [3.163, 4.462, 7.263], [10.018, 2.763, 9.678], [1.286, 4.77, 11.634], [7.135, 10.228, 11.469], [3.552, 1.296, 5.942], [1.809, 5.321, 6.961], [2.113, 0.01, 12.67], [9.44, 5.14, 6.51], [1.423, 5.681, 8.514], [2.34, 0.419, 6.576], [10.325, 5.436, 11.204], [8.935, 7.883, 5.842], [7.305, 10.165, 7.428], [1.633, 9.346, 10.419], [7.748, 9.986, 16.613], [4.047, 4.688, 8.655], [1.264, 8.144, 6.341], [5.156, 1.198, 7.96], [0.493, 4.634, 6.24], [6.164, 8.13, 9.828], [7.668, 1.298, 11.196], [8.998, 1.634, 10.274], [9.471, 5.82, 7.988], [0.996, 1.225, 6.171], [10.416, 8.448, 5.438], [9.8, 6.204, 12.582], [2.024, 6.709, 6.095], [6.22, 2.295, 5.832], [6.49, 9.203, 6.38], [7.465, 2.416, 8.148], [5.609, 8.139, 7.235], [10.39, 6.765, 10.261], [2.268, 9.375, 6.054], [1.043, 2.56, 10.218], [5.518, 10.246, 5.645], [4.37, 5.024, 24.649], [0.518, 4.628, 20.813], [6.854, 10.273, 22.882], [8.329, 3.273, 24.268], [8.566, 2.807, 14.358], [5.757, 8.635, 21.099], [0.266, 8.577, 21.054], [1.605, 3.27, 22.883], [4.372, 8.522, 24.646], [6.852, 3.274, 22.886], [9.577, 3.282, 22.681], [4.373, 1.523, 24.646], [6.165, 7.032, 18.856], [5.74, 5.024, 23.176], [4.33, 10.275, 22.689], [2.817, 0.966, 18.783], [3.37, 7.113, 19.472], [1.605, 6.77, 22.885], [1.93, 1.518, 24.696], [9.624, 1.525, 24.635], [10.351, 3.029, 18.705], [0.491, 5.02, 23.168], [4.629, 0.829, 15.976], [7.184, 8.524, 24.697], [1.929, 5.018, 24.698], [1.812, 3.317, 17.035], [3.788, 4.592, 18.776], [8.337, 1.255, 20.486], [9.92, 10.22, 20.356], [0.494, 8.519, 23.166], [4.326, 6.775, 22.69], [5.559, 5.002, 21.002], [8.306, 4.549, 20.103], [8.48, 4.088, 16.625], [9.514, 3.201, 20.54], [0.774, 5.594, 18.167], [0.573, 7.575, 16.835], [0.495, 1.519, 23.165], [7.185, 1.522, 24.696], [5.33, 1.39, 20.958], [5.519, 2.391, 18.418], [6.761, 10.364, 20.604], [1.77, 4.021, 18.951], [1.93, 8.521, 24.696], [3.859, 9.107, 17.881], [6.854, 6.773, 22.886], [1.607, 10.27, 22.88], [10.487, 4.036, 16.455], [2.916, 2.872, 20.417], [6.241, 10.239, 18.701], [9.623, 5.025, 24.642], [4.564, 0.603, 17.873], [9.625, 8.521, 24.637], [8.33, 6.771, 24.27], [4.325, 3.278, 22.691], [9.577, 6.774, 22.681], [7.183, 5.023, 24.699], [3.075, 3.269, 24.275], [8.331, 10.271, 24.266], [5.742, 1.522, 23.175], [9.58, 10.274, 22.681], [3.077, 10.269, 24.272], [8.227, 9.053, 19.926], [4.804, 3.356, 20.061], [0.745, 1.278, 21.007], [7.342, 8.494, 17.861], [3.077, 6.769, 24.275], [5.743, 8.523, 23.174], [2.783, 0.854, 20.853], [9.004, 7.419, 17.614], [7.14, 4.163, 14.135], [5.057, 6.864, 20.47], [1.946, 5.883, 14.022], [8.001, 6.093, 15.312], [9.659, 6.589, 20.01], [10.013, 0.216, 18.472], [1.338, 8.512, 18.485], [4.315, 6.317, 17.01], [9.845, 1.962, 15.992], [8.51, 8.124, 14.054], [5.082, 2.876, 14.602], [1.052, 0.588, 16.87], [4.076, 4.921, 14.988], [6.64, 9.967, 14.628], [2.183, 7.79, 12.658], [0.458, 9.211, 15.856], [2.378, 7.07, 16.042], [8.031, 1.792, 12.68], [10.297, 3.864, 14.386], [8.052, 1.756, 17.652], [7.111, 1.731, 15.302], [6.349, 7.701, 16.214]]}, "structure_after_r2SCAN": {"cell_angstrom": [10.5, 10.5, 30.0], "elements": "O Si O O Si Si O O O O O Si O Si O Si O O Si O O O O Si Si O Si O Si O Si O O O Si Si O O Si O O O Si O Si O Si Si Si O O O Si Si O O O Si O O O O O O O Si O O O O O O O O O Hf Hf O O O O O O O O Hf O O O O O O O Hf O O O O O O Hf Hf O O O O Hf O Hf Hf O O O Hf Hf O O O O Hf O O O Hf O Hf O O O Hf Hf Hf O Hf O Hf O Hf Hf Hf Hf O O Hf Ac Ac Ac O O Ac O O Pm Pm O Ac O O O O O Ac O O", "tags": "10000011001001100010110110111100101010111001000100110000111000100000101021221112222212211222121221111221111112211112122111212222222222111122111111111111111111111111", "positions_angstrom": [[8.574, 9.302, 9.689], [5.124, 1.172, 6.323], [5.323, 3.706, 8.66], [8.865, 1.651, 6.025], [7.66, 2.62, 6.544], [10.136, 1.412, 6.996], [10.089, 5.989, 15.615], [3.567, 0.489, 10.562], [8.237, 4.099, 6.292], [4.528, 6.225, 8.666], [10.28, 8.878, 12.289], [8.641, 9.618, 8.152], [7.549, 8.554, 5.301], [3.254, 0.934, 12.116], [2.8, 2.571, 12.067], [0.167, 6.698, 8.687], [8.772, 8.165, 7.45], [3.753, 8.69, 9.128], [2.812, 9.948, 9.543], [9.89, 0.076, 7.874], [9.539, 4.195, 10.364], [4.532, 0.966, 13.082], [0.75, 8.021, 7.89], [9.15, 7.78, 12.651], [1.414, 9.026, 12.029], [2.434, 0.303, 8.186], [7.361, 8.816, 10.62], [7.935, 7.674, 11.562], [2.106, 3.487, 10.914], [3.206, 4.193, 9.968], [5.025, 7.752, 8.711], [9.002, 6.321, 5.482], [6.357, 1.917, 10.394], [10.246, 2.674, 8.024], [2.403, 8.502, 19.016], [6.013, 2.256, 8.857], [2.51, 9.379, 20.364], [3.163, 4.462, 7.263], [9.994, 2.737, 9.682], [1.236, 4.739, 11.59], [7.097, 10.208, 11.432], [3.552, 1.296, 5.942], [1.809, 5.321, 6.961], [2.041, -0.044, 12.631], [9.44, 5.14, 6.51], [1.423, 5.681, 8.514], [2.34, 0.419, 6.576], [10.278, 5.414, 11.183], [8.935, 7.883, 5.842], [7.305, 10.165, 7.428], [1.588, 9.297, 10.393], [7.354, 9.975, 16.651], [4.047, 4.688, 8.655], [1.264, 8.144, 6.341], [5.156, 1.198, 7.96], [0.493, 4.634, 6.24], [6.155, 8.118, 9.813], [7.648, 1.273, 11.193], [8.975, 1.599, 10.251], [9.471, 5.82, 7.988], [0.996, 1.225, 6.171], [10.416, 8.448, 5.438], [9.73, 6.164, 12.548], [2.024, 6.709, 6.095], [6.22, 2.295, 5.832], [6.49, 9.203, 6.38], [7.465, 2.416, 8.148], [5.609, 8.139, 7.235], [10.373, 6.749, 10.248], [2.268, 9.375, 6.054], [1.026, 2.53, 10.194], [5.518, 10.246, 5.645], [3.916, 4.917, 24.644], [0.069, 4.549, 20.845], [6.4, 10.166, 22.877], [7.875, 3.167, 24.264], [8.334, 2.774, 14.38], [5.332, 8.525, 21.101], [-0.188, 8.498, 21.068], [1.15, 3.163, 22.878], [3.918, 8.415, 24.641], [6.398, 3.168, 22.881], [9.123, 3.175, 22.676], [3.918, 1.416, 24.641], [5.798, 6.954, 18.857], [5.286, 4.917, 23.171], [3.876, 10.168, 22.684], [2.366, 0.897, 18.752], [3.009, 7.033, 19.422], [1.151, 6.663, 22.88], [1.476, 1.411, 24.691], [9.17, 1.418, 24.63], [9.96, 2.891, 18.726], [0.037, 4.914, 23.163], [4.321, 0.852, 15.95], [6.73, 8.418, 24.692], [1.475, 4.911, 24.693], [1.42, 3.176, 17.077], [3.378, 4.514, 18.837], [7.887, 1.152, 20.493], [9.455, 10.135, 20.359], [0.04, 8.412, 23.161], [3.872, 6.669, 22.686], [5.139, 4.9, 21.017], [7.881, 4.41, 20.031], [8.124, 4.024, 16.512], [9.102, 3.105, 20.536], [0.331, 5.435, 18.128], [0.211, 7.591, 16.767], [0.041, 1.413, 23.16], [6.731, 1.416, 24.691], [4.862, 1.277, 20.97], [5.086, 2.287, 18.47], [6.295, 10.266, 20.574], [1.372, 3.914, 18.961], [1.476, 8.414, 24.692], [3.371, 9.06, 17.826], [6.4, 6.666, 22.882], [1.153, 10.164, 22.875], [10.141, 4.031, 16.494], [2.476, 2.76, 20.432], [5.755, 10.138, 18.691], [9.169, 4.919, 24.637], [4.126, 0.538, 17.826], [9.171, 8.415, 24.632], [7.876, 6.665, 24.265], [3.871, 3.172, 22.686], [9.123, 6.667, 22.676], [6.729, 4.916, 24.694], [2.621, 3.162, 24.27], [7.877, 10.165, 24.262], [5.288, 1.416, 23.17], [9.126, 10.167, 22.676], [2.623, 10.162, 24.268], [7.778, 8.963, 19.903], [4.37, 3.257, 20.094], [0.299, 1.174, 21.012], [6.961, 8.442, 17.833], [2.622, 6.662, 24.27], [5.289, 8.417, 23.169], [2.34, 0.752, 20.826], [8.627, 7.396, 17.54], [6.85, 4.072, 14.026], [4.668, 6.761, 20.446], [1.67, 5.732, 14.071], [7.653, 6.067, 15.231], [9.262, 6.525, 19.952], [9.587, 0.12, 18.488], [0.875, 8.308, 18.55], [3.995, 6.231, 17.022], [9.515, 1.927, 16.018], [8.362, 8.074, 14.006], [4.895, 2.822, 14.532], [0.604, 0.655, 16.993], [3.781, 4.745, 15.017], [6.271, 9.921, 14.624], [2.08, 7.713, 12.634], [0.235, 9.273, 15.887], [2.02, 6.966, 16.064], [7.999, 1.772, 12.657], [10.084, 3.814, 14.398], [7.643, 1.722, 17.654], [6.817, 1.686, 15.231], [5.981, 7.699, 16.161]]}, "notes_on_the_results": {"known_limit": "Where our DFT code holds a lanthanide's 4f shell in the core, it uses pslibrary's PAW files with an added f projector. That projector was set by agreement with VASP, so a repeat in VASP isn't wholly independent. "}, "run_times": ["melt and quench of 2 cells with the learned potential PET-MAD, 64 runs (164 atoms): 2,032 to 6,404 s each on 4 vCPUs (AMD EPYC, Intel Xeon).", "r²SCAN relaxation in our DFT code, 127 runs (164 atoms): 385 to 2,608 s each on 16 vCPUs (AMD EPYC, Intel Xeon).", "HSE06 single point in our DFT code, 4 runs (164 atoms): 927 to 1,540 s each on 16 vCPUs (AMD EPYC)."]}